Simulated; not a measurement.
{"formula": "CaTa4O11", "space_group": "P6_322", "property": "relaxed structure and ground state", "method": {"name": "B3LYP", "program": "dft", "in_general": "The crystal is relaxed with density functional theory in a plane-wave PAW code, using B3LYP, a hybrid functional that was fitted to molecules, with a fifth of exact exchange, with spin. DFT starts from a learned potential's guess (PET-MAD or PET-OMat) where that lies near the starting structure, and from the starting structure too where the guess goes far. A few collinear magnetic orders are tried wherever a moment survives, and the relaxation keeps the starting symmetry unless such an order lowers it. All this is at 0 K, for perfectly ordered crystals, without zero-point energy, spin–orbit coupling, a Hubbard U or long-range dispersion forces. Here r²SCAN relaxes each crystal first and searches its magnetic orders. B3LYP then relaxes it again on a coarser k-mesh, and its energy is corrected to the usual mesh by the change that r²SCAN shows between the two. In HSE06, where we tested it, that leaves an error of about 2 meV per atom in an insulator, and up to 20 in a metal. Where both functionals give a crystal no moments and a gap of over 0.15 eV, and r²SCAN shows that the coarser mesh displaces its structure, that is corrected in the same way."}, "values": {"volume_Å3_per_atom": 13.13, "density_g_per_cm3": 7.43, "formation_energy_eV_per_atom": -3.25, "band_gap_eV": 5.37, "least_direct_gap_eV": 5.44, "magnetic_order": "none"}, "structure": {"cell": {"a": 6.273, "c": 12.332}, "sites": [["Ca", "2c", "1/3", "2/3", 0.25], ["Ta", "2d", "1/3", "2/3", 0.75], ["Ta", "6g", 0.6442, 0, 0], ["O", "4f", "1/3", "2/3", 0.0329], ["O", "6g", 0.2433, 0, 0], ["O", "12i", 0.0551, 0.4349, 0.6555]], "relaxed_in": "B3LYP", "starting_structure": "a measured one from the Crystallography Open Database", "before_relaxation": {"space_group": "P6_322", "cell": {"a": 6.217, "c": 12.271}, "sites": [["Ca", "2c", "1/3", "2/3", 0.25], ["Ta", "2d", "1/3", "2/3", 0.75], ["Ta", "6g", 0.6411, 0, 0], ["O", "4f", "1/3", "2/3", 0.038], ["O", "6g", 0.25, 0, 0], ["O", "12i", 0.059, 0.43, 0.656]]}}, "measured": ["Measured at an unlisted temperature: a = 6.217 Å and c = 12.271 Å (Isobe et al., Acta Crystallographica B 31, 908, 1975; COD 2106525). The relaxed volume is 2.3% larger. In the measured cell, the relaxed fractional coordinates put every atom within 0.07 Å of its measured place."], "notes_on_the_results": {"notes": ["Relaxed CaTa₄O₁₁: space group P6_322, 32 atoms in the primitive cell, 13.13 Å³ per atom, 7.43 g/cm³", "Neighbours: Ca has 8 O (6 at 2.48 and 2 at 2.68 Å). Ta1 has 6 O at 1.99 Å [TaO₆ octahedron, angles 81 to 102°]. Ta2 has 7 O (6 at 1.97 to 2.06 and 1 at 2.51 Å) [distorted TaO₇ pentagonal bipyramid]. O1 has 3 Ta at 2.06 Å and 1 Ca at 2.68 Å. O2 has 3 Ta (2 at 1.98 and 1 at 2.51 Å, the nearest two 156° apart). O3 has 2 Ta at 1.97 and 1.99 Å (137° apart) and 1 Ca at 2.48 Å. The shortest Ta–Ta distance is 3.51 Å and Ca–Ta 3.62 Å.", "Formation energy: −3.250 eV per atom, from fcc Ca (space group Fm-3m), bcc Ta (space group Im-3m) and O₂ molecules.", "Magnetism: no moments.", "r²SCAN had relaxed the crystal to 12.87 Å³ per atom.", "Band gap (B3LYP): 5.37 eV, indirect, from A to a point near k = (0.32, 0.32, 0.21). The least direct gap is 5.44 eV, at a point near k = (0, 0, 0.25). On this structure r²SCAN's gap is 4.01 eV, and its least direct gap is 4.09 eV. Here k is in the reciprocal axes of the conventional cell."]}, "run_times": {"this_calculation": ["The learned potential PET-MAD, first guess at the structure, which DFT may not use (32 atoms): 18 s on 4 vCPUs (AMD EPYC).", "r²SCAN single point, 4 runs (32 atoms): from 20 s (32 k-points, spin-polarised) to 41 s (108 k-points) on 4 vCPUs (AMD EPYC), summing to 2.0 min.", "r²SCAN relaxation (32 atoms, 32 k-points, 5 steps): 9 s on 16 vCPUs (AMD EPYC).", "B3LYP relaxation (32 atoms, 18 k-points, 6 steps): 1.7 min on 16 vCPUs (AMD EPYC).", "r²SCAN single point with band energies, 2 runs (32 atoms, 32 k-points): 12 s (bands at 21 k-points) and 21 s (bands at 41 k-points) on 16 vCPUs (AMD EPYC).", "r²SCAN single point with band energies (32 atoms, 32 k-points, bands at 12 k-points): 24 s on 4 vCPUs (AMD EPYC).", "B3LYP single point with band energies (32 atoms, 18 k-points, bands at 2 k-points): 44 s on 16 vCPUs (AMD EPYC).", "Together these used 61 vCPU-minutes."]}}